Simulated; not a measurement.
{"formula": "SrCa3Te4", "space_group": "Cmmm", "property": "orbital make-up of the electronic states", "method": {"name": "r²SCAN+rVV10, with Löwdin's projections of the states", "program": "our DFT code", "known_error": "In our tests on 61 crystals, our DFT code and VASP agreed within 0.05 eV on a centre and 1 point on a share nine times in ten, but another choice of orbitals often changes a share by 10 to 60% of itself, and typically moves a centre by 0.1 eV, or by 0.3 for an early metal's d and 0.7 for a metal's p."}, "notes": ["Our DFT code projects the states on free atoms' orbitals, made orthogonal by Löwdin's method, and our own script averages over energy, so counts and shares are approximate.", "A shell's centre is the mean energy of the middle 80% of its filled states, over all its element's atoms, and its marks are the means around their 10% and 90% points. Its count includes its share of the bonds, so a formally empty shell has one too.", "Energies are from the valence-band top, and states are counted down to −17 eV. A shell may have gaps between its marks, so its centre is a mean and needn't be a level. Weight in a distant band can pull a mark far out, and the centre too.", "The shares of the highest filled and the lowest empty state are means over any states that are degenerate with them. Those within 0.3 eV can differ, since a flatter band nearby can outweigh that state.", "The rest of the states lies in shells that aren't named, such as most elements' outer s, or in no orbital, as between the atoms. Most metals' empty p shells aren't projected on, so their neighbours' counts and shares take in part of that weight.", "The empty d shells of Sr and Ca are projected on for the shares, and not for the counts.", "The d shells of Sr and Ca are wide enough to take in part of the neighbours' states, so their weight in the filled states can be too high.", "These states are calculated without spin–orbit coupling, which would split Te 5p.", "The remaining notes are on the crystal's structure and ground state.", "The gap in r²SCAN+rVV10 is typically 20 to 30% too narrow, by our tests.", "With spin–orbit coupling a gap in r²SCAN+rVV10 is usually too narrow, so it needn't be nearer the real one than the gap without."], "structure": {"cell": {"a": 9.095, "b": 12.858, "c": 4.545}, "sites": [["Sr", "2a", 0, 0, 0], ["Ca", "2b", 0.5, 0, 0], ["Ca", "4f", 0.25, 0.25, 0.5], ["Te", "4h", 0.2586, 0, 0.5], ["Te", "4i", 0, 0.2543, 0]], "relaxed_in": "r²SCAN+rVV10", "starting_structure": "a calculated one from the Alexandria database"}, "values": {"filled_shells": {"Te 5s": {"electrons_per_atom": 1.8, "centre_eV": -10.0, "lower_mark_eV": -10.3, "upper_mark_eV": -9.9}, "Te 5p": {"electrons_per_atom": 5.4, "centre_eV": -1.57, "lower_mark_eV": -2.7, "upper_mark_eV": -0.8}}, "shares_within_0.3_eV_of_the_valence_band_top_percent": {"Te 5p": 93, "Ca 3d": 4, "Sr 4d": 2, "the rest": 1}, "shares_within_0.3_eV_of_the_conduction_band_bottom_percent": {"Ca 3d": 65, "Sr 4d": 26, "Te 5p": 2, "the rest": 7}, "shares_of_the_highest_filled_state_percent": {"Te 5p": 99, "the rest": 1}, "shares_of_the_lowest_empty_state_percent": {"Ca 3d": 66, "Sr 4d": 28, "the rest": 6}}, "ground_state": {"method": "r²SCAN+rVV10", "program": "our DFT code", "energy_above_hull_meV_per_atom": 9, "magnetic_order": "none"}, "run_times": {"this_property": ["Our DFT code, r²SCAN+rVV10 single point with density of states, 2 runs (8 atoms, 96 k-points, 768-point k-mesh for the density of states): 22 to 24 s each on 16 vCPUs (AMD EPYC).", "Of these, the runs added for the analysis of the shells (methods run: r²SCAN+rVV10) used 5.9 vCPU-minutes.", "Of these, the runs added for the analysis of the band edges (methods run: r²SCAN+rVV10) used 6.4 vCPU-minutes.", "A calculation may also rest on runs that weren't added for it."]}}